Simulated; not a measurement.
{"formula": "RbAg2MnCl6", "space_group": "P-1", "property": "refractive index and optical absorption", "method": {"name": "r²SCAN+U+rVV10 by independent particles, moved to HSE06's gap, without excitons, local fields, phonons or spin–orbit coupling", "program": "dft", "known_error": "Our tests don't cover a spectrum that fails its checks."}, "notes": ["In a magnet one shift for all transitions is crude, and those within an ion's own shell, which colour many such crystals, are missing.", "HSE06 can hold up moments and open a false gap in a compound that is really a metal, as many with one d electron or a mixed valence are.", "The remaining notes are on the crystal's structure and ground state.", "In our tests on five chlorides and bromides, the gap in r²SCAN with a U was up to 1.5 eV too narrow.", "r²SCAN+U+rVV10 can choose the wrong magnetic order, or give one to a crystal that really has none."], "caution": "Some of these results are doubtful; see the notes after them.", "values": {"refractive_index_at_589_nm": null, "onset_of_direct_absorption_at_1_per_μm_eV": null}, "structure": {"cell": {"a": 6.485, "b": 6.472, "c": 8.51, "alpha": 88.1, "beta": 113.81, "gamma": 117.04}, "sites": [["Rb", "1a", 0, 0, 0], ["Ag", "2i", 0.3379, 0.1778, 0.5077], ["Mn", "1g", 0, 0.5, 0.5], ["Cl", "2i", 0.1674, 0.4232, 0.3014], ["Cl", "2i", 0.1542, 0.2568, 0.6987], ["Cl", "2i", 0.4425, 0.8722, 0.6756]], "relaxed_in": "r²SCAN+U+rVV10 (U = 1.7 eV on Mn)", "starting_structure": "a calculated one from the Alexandria database"}, "ground_state": {"method": "r²SCAN+U+rVV10", "program": "dft", "energy_above_hull_meV_per_atom": 62, "magnetic_order": "antiferromagnetic"}, "notes_on_the_results": {"notes": ["The unshifted direct gap is under 0.15 eV. The dipoles grow as one over that gap, and a shift doesn't shrink them, so the absorption near the edge can be far too high. So none of the figures in these notes is given as a value.", "Optical spectrum by independent particles, in the DFT code with r²SCAN+U+rVV10, without excitons, local fields, phonons or spin–orbit coupling. Every transition is moved up by 0.07 eV, which makes the least direct gap 0.20 eV, as in HSE06. That is also its band gap.", "The transition across r²SCAN+U+rVV10's least direct gap is weak: its Kane energy 2|p|²/m is 0.10 eV, as a mean over polarisations. No transition at that point up to 3.0 eV higher has a mean Kane energy of 1 eV. But absorption is strong just above that gap, from transitions at other k-points, so this one doesn't describe the edge, which is given no Kane energy.", "Averaged over polarisations, absorption reaches 1 per μm (10⁴ cm⁻¹) at 0.20 eV, which is at the band gap of 0.20 eV, and 10 per μm at 0.23 eV. At 589 nm (2.10 eV) it is 6.9 per μm.", "Some polarisation reaches 1 per μm at 0.20 eV, and each has done so by 3.73 eV. But they don't all reach it at once until 4.53 eV, so no spread is given.", "Up to 7 eV, the mean ε₂, smoothed by 0.1 eV, has peaks of 41 at 0.3 eV, 1.4 at 1.9 eV, 1.4 at 2.3 eV and 0.65 at 3.1 eV.", "With the ions held, the mean permittivity is 31.06 in the static limit, for a long-wave index of 5.57 and a birefringence of 7.343. At 589 nm the mean refractive index is 1.80 (1.65 at 18° from b, 1.74 at 49° from a and 2.01 at 16° from c), with a birefringence of 0.354. That photon's energy lies above the direct gap, so the index there is the real part of a complex one, and can change fast with the wavelength. The mean index doesn't rise from 656 nm to 486, where it is 1.71 and 1.60, so it has no Abbe number.", "Sunlight (AM1.5G) offers 69.0 mA/cm² above the band gap of 0.20 eV, of which a film 500 nm thick on a mirror, with no reflection at its front, absorbs 50.8. With only the radiative loss of a perfect absorber with that gap, the film's efficiency would be 0.9%.", "The remaining notes are on the crystal's structure and ground state.", "The crystal's relaxation moved far from the starting structure."]}, "run_times": {"this_property": ["HSE06 single point with band energies, 3 runs (20 atoms, 18 k-points, spin-polarised): from 72 s (bands at 7 k-points) to 85 s (bands at 12 k-points) on 32 vCPUs (Intel Xeon), summing to 3.9 min.", "PBEsol+U single point, 2 runs (20 atoms, 6 k-points, spin-polarised): 11 to 18 s each on 4 vCPUs (Intel Xeon).", "PBEsol+U search for the lowest filling of the orbitals (20 atoms, 6 k-points, spin-polarised, light settings): 24 s on 4 vCPUs (Intel Xeon).", "r²SCAN+U+rVV10 single point with independent-particle optics (20 atoms, 180 k-points, 215 bands, k·p interpolation between the k-points, spin-polarised): 2.0 min on 16 vCPUs (AMD EPYC).", "r²SCAN+U+rVV10 single point with independent-particle optics (20 atoms, 180 k-points, 1 k-point for the optics, 36 empty bands, spin-polarised): 85 s on 16 vCPUs (AMD EPYC).", "Together these used 3.1 vCPU-hours."]}}